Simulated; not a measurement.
{"formula": "AgFeO2", "space_group": "R-3m", "property": "quasiparticle band gap", "method": {"name": "G₀W₀ from r²SCAN, without phonons or spin–orbit coupling, but for the values that name the coupling", "program": "VASP 6.6.1", "known_error": "In our tests on 16 magnetic insulators of 3d metals, G₀W₀ from r²SCAN missed the measured gap, mostly an optical one, by 0.35 eV on average and by 1.1 at worst, and was usually too narrow."}, "notes": ["The d orbitals of Fe are filled as in the ground state, but neither r²SCAN nor G₀W₀ has a U.", "Whether the gap is direct is judged in the zone of the magnetic cell, which is 4 times as large as the crystal's primitive cell and folds its bands.", "VASP gives the quasiparticle levels, in the ground state's magnetic order, and our own scripts extrapolate them in k-points and basis and interpolate them between k-points.", "The remaining notes are on the crystal's structure and ground state.", "r²SCAN+U can choose the wrong magnetic order, or give one to a crystal that really has none."], "caution": "Some of these results are doubtful; see the notes after them.", "values": {"band_gap_eV": 2.05, "gap_type": "indirect, but nearly direct", "least_direct_gap_eV": 2.1, "numerical_error_eV": 0.21, "band_gap_with_spin_orbit_eV": 2.04, "band_gap_in_r²SCAN_eV": 0.94, "quasiparticle_weight_at_valence_top": 0.67, "quasiparticle_weight_at_conduction_bottom": 0.65}, "measured": ["Measured: optical gap 1.82 eV (3-layer polytype, powder, diffuse reflectance)."], "structure": {"cell": {"a": 3.043, "c": 18.672}, "sites": [["Ag", "3a", 0, 0, 0], ["Fe", "3b", 0, 0, 0.5], ["O", "6c", 0, 0, 0.1118]], "relaxed_in": "r²SCAN+U (U = 2.5 eV on Fe)", "starting_structure": "a measured one from the Crystallography Open Database"}, "ground_state": {"method": "r²SCAN+U", "program": "our DFT code", "energy_above_hull_meV_per_atom": 0, "band_gap_eV": 1.57, "magnetic_order": "antiferromagnetic"}, "notes_on_the_results": {"notes": ["Other k-points, in another valley or along a flat band, lie so near an edge in energy that whether the gap is direct is too close to tell.", "In r²SCAN+U the conduction-band bottom lies elsewhere.", "By their charge within the atoms' spheres, at the nearest k-points that were calculated, the states at the top are 50% O p and 33% Fe d, and those at the bottom 74% Fe d. In these runs r²SCAN's own gap is 0.94 eV. The electrons' permittivity ε∞, in the RPA on r²SCAN's orbitals, is 7.9 on the finest mesh. The quasiparticles' weights Z are 0.67 at the top and 0.65 at the bottom.", "Convergence: meshes of 3, 24 and 36 k-points, with the screening and the empty bands cut off at 100 eV, put the two edge states 2.28 eV apart. Extrapolating the mesh changes that by +0.07 eV, and extrapolating the basis by −0.30 eV. These steps are numerical, and only their sum is G₀W₀'s gap. The basis's effect was found on a coarse mesh, in the chemical cell with parallel spins, with cutoffs of up to 400 eV, and carried to these states by a fit on their orbitals. The gap's numerical error is about ±0.21 eV, mostly from the basis.", "With spin–orbit coupling and the spins along c, the gap is 2.04 eV. The shifts are those of like states in PBEsol+U, at the edges' k-points and others near them in energy. They are found in a fixed potential, so any reordering of the d orbitals is left out. Self-consistent r²SCAN+U was tried first, but didn't finish, or didn't reach this state or find its like levels.", "The remaining notes are on the crystal's structure and ground state.", "In its magnetic order, a distortion strains the crystal by up to 0.2%, which is averaged out in the structure that is given."]}, "run_times": {"this_property": ["Our DFT code, r²SCAN+U single point with band energies (16 atoms, 256 k-points, bands at 13 k-points, spin-polarised): 30 s on 16 vCPUs (Intel Xeon)."]}}